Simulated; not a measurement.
{"series": "As on Si in 4H-SiC", "what_changes": "the dopant's concentration, and with it the shape of its ordered array", "about": "These values are gathered from the members' own records, and the series may have further members that aren't given here. A pair of members is compared in the methods that have both. The methods disagree on it if two put it in opposite orders, each by more than any stated margin, and it's otherwise too close to tell if one is within that margin. Signs are counted likewise. A percentage is null where the mean size is within the margin. Agreement between methods doesn't show that they're right.", "quantities": [{"quantity": "free electrons for each dopant, with holes negative", "methods_and_checks": ["Plane-wave PAW calculations in VASP 6.6.1 (our patched build) of ordered supercells with the undoped lattice, on r²SCAN's structures (with rVV10 in a layered host), with no spin–orbit coupling. Our own script unfolds their bands onto the host's."], "members": [{"member": "0.781% of the Si sites (3.8×10²⁰ cm⁻³)", "note": "It takes the site Si 2a, beside 4 C (quasi-cubic). Another site or form lies close, and the other methods might prefer it. In r²SCAN, TASK and LAK its effect on the Fermi level is uncertain.", "r²SCAN": 1.0, "TASK": 1.0, "LAK": 1.0}, {"member": "1.56% of the Si sites (7.6×10²⁰ cm⁻³)", "note": "It takes the site Si 2a, beside 4 C (quasi-cubic). Another site or form lies close, and the other methods might prefer it.", "HSE06": 1.0, "r²SCAN": 1.0, "TASK": 1.0, "LAK": 1.0}, {"member": "2.08% of the Si sites (1.0×10²¹ cm⁻³)", "note": "It takes the site Si 2a, beside 4 C (quasi-cubic). Another site or form lies close, and the other methods might prefer it.", "HSE06": 1.0, "r²SCAN": 1.0, "TASK": 1.0, "LAK": 1.0}, {"member": "2.78% of the Si sites (1.3×10²¹ cm⁻³)", "note": "It takes the site Si 2a, beside 4 C (quasi-cubic). Another site or form lies close, and the other methods might prefer it.", "HSE06": 1.0, "r²SCAN": 1.0, "TASK": 1.0, "LAK": 1.0}, {"member": "6.25% of the Si sites (3.0×10²¹ cm⁻³)", "note": "It takes the site Si 2a, beside 4 C (quasi-cubic). Another site or form lies close, and the other methods might prefer it. In HSE06, r²SCAN, TASK and LAK its effect on the Fermi level is uncertain.", "HSE06": 1.0, "r²SCAN": 1.0, "TASK": 1.0, "LAK": 1.0}], "agreement": {"margin": 0.15, "all methods": {"on_each_member's_sign": {"agree": 5, "disagree": 0}, "on_each_pair's_order": {"agree": 0, "disagree": 0, "too_close_to_tell": 10}}, "TASK against r²SCAN": {"on_each_member's_sign": {"agree": 5, "disagree": 0}, "on_each_pair's_order": {"agree": 0, "disagree": 0, "too_close_to_tell": 10}, "mean_difference": 0.0, "mean_absolute_difference_as_percent_of_the_mean_size": 0.0, "mean_absolute_difference_in_changes_between_members_as_percent_of_their_mean_size": null}, "LAK against r²SCAN": {"on_each_member's_sign": {"agree": 5, "disagree": 0}, "on_each_pair's_order": {"agree": 0, "disagree": 0, "too_close_to_tell": 10}, "mean_difference": 0.0, "mean_absolute_difference_as_percent_of_the_mean_size": 0.0, "mean_absolute_difference_in_changes_between_members_as_percent_of_their_mean_size": null}, "HSE06 against r²SCAN": {"on_each_member's_sign": {"agree": 4, "disagree": 0}, "on_each_pair's_order": {"agree": 0, "disagree": 0, "too_close_to_tell": 6}, "mean_difference": 0.0, "mean_absolute_difference_as_percent_of_the_mean_size": 0.0, "mean_absolute_difference_in_changes_between_members_as_percent_of_their_mean_size": null}}}, {"quantity": "the change in the gap between the host's band edges, at the undoped lattice, in eV", "methods_and_checks": ["Plane-wave PAW calculations in VASP 6.6.1 (our patched build) of ordered supercells with the undoped lattice, on r²SCAN's structures (with rVV10 in a layered host), with no spin–orbit coupling. Our own script unfolds their bands onto the host's. None of these functionals has the carriers' dynamical screening, which narrows a real doped crystal's gap, and only the hybrid has part of their exchange. The gap's narrowing by carriers missed our check: for Si in β-Ga₂O₃ and Zn in GaAs, HSE06 gave only about 12% of that inferred from measurements, and the meta-GGAs about 5%. For 11 isovalent dopants in tetrahedral hosts and In₂O₃, HSE06's change of gap, with the lattice free, always had the measured sign, and a median error of 0.02 eV, or 18% (15 to 34% in the meta-GGAs). It missed our check on the differences between one host's dopants. The array's shape matters. For 147 dopants in two shapes of cell, scaled to one concentration, r²SCAN's change of gap differed by a median of 0.012 eV (28% of it), and for one in ten by over 0.04 eV, or more than its own size. The edges are the host's own, at Γ and at M, and each is the mean of any states that the dopant splits, at one k-point of the cell. Its own states, a split-off one or another valley may lie further into the gap."], "members": [{"member": "0.781% of the Si sites (3.8×10²⁰ cm⁻³)", "note": "It takes the site Si 2a, beside 4 C (quasi-cubic). Another site or form lies close, and the other methods might prefer it. In r²SCAN, TASK and LAK its effect on the Fermi level is uncertain.", "r²SCAN": -0.021, "TASK": -0.028, "LAK": -0.028}, {"member": "1.56% of the Si sites (7.6×10²⁰ cm⁻³)", "note": "It takes the site Si 2a, beside 4 C (quasi-cubic). Another site or form lies close, and the other methods might prefer it.", "HSE06": -0.044, "r²SCAN": -0.031, "TASK": -0.044, "LAK": -0.044}, {"member": "2.08% of the Si sites (1.0×10²¹ cm⁻³)", "note": "It takes the site Si 2a, beside 4 C (quasi-cubic). Another site or form lies close, and the other methods might prefer it.", "HSE06": -0.04, "r²SCAN": -0.023, "TASK": -0.041, "LAK": -0.039}, {"member": "2.78% of the Si sites (1.3×10²¹ cm⁻³)", "note": "It takes the site Si 2a, beside 4 C (quasi-cubic). Another site or form lies close, and the other methods might prefer it.", "HSE06": -0.05, "r²SCAN": -0.032, "TASK": -0.055, "LAK": -0.053}, {"member": "6.25% of the Si sites (3.0×10²¹ cm⁻³)", "note": "It takes the site Si 2a, beside 4 C (quasi-cubic). Another site or form lies close, and the other methods might prefer it. In HSE06, r²SCAN, TASK and LAK its effect on the Fermi level is uncertain.", "HSE06": -0.117, "r²SCAN": -0.059, "TASK": -0.102, "LAK": -0.101}], "agreement": {"margin": 0.01, "all methods": {"on_each_member's_sign": {"agree": 5, "disagree": 0}, "on_each_pair's_order": {"agree": 5, "disagree": 0, "too_close_to_tell": 5}}, "TASK against r²SCAN": {"on_each_member's_sign": {"agree": 5, "disagree": 0}, "on_each_pair's_order": {"agree": 5, "disagree": 0, "too_close_to_tell": 5}, "mean_difference": -0.0208, "mean_absolute_difference_as_percent_of_the_mean_size": 62.7, "mean_absolute_difference_in_changes_between_members_as_percent_of_their_mean_size": 96.5}, "LAK against r²SCAN": {"on_each_member's_sign": {"agree": 5, "disagree": 0}, "on_each_pair's_order": {"agree": 5, "disagree": 0, "too_close_to_tell": 5}, "mean_difference": -0.0198, "mean_absolute_difference_as_percent_of_the_mean_size": 59.6, "mean_absolute_difference_in_changes_between_members_as_percent_of_their_mean_size": 91.8}, "HSE06 against r²SCAN": {"on_each_member's_sign": {"agree": 4, "disagree": 0}, "on_each_pair's_order": {"agree": 3, "disagree": 0, "too_close_to_tell": 3}, "mean_difference": -0.0265, "mean_absolute_difference_as_percent_of_the_mean_size": 73.1, "mean_absolute_difference_in_changes_between_members_as_percent_of_their_mean_size": 124.8}}}, {"quantity": "the change in the gap once the lattice is free, in eV", "methods_and_checks": ["Plane-wave PAW calculations in VASP 6.6.1 (our patched build) of ordered supercells with the undoped lattice, on r²SCAN's structures (with rVV10 in a layered host), with no spin–orbit coupling. Our own script unfolds their bands onto the host's. None of these functionals has the carriers' dynamical screening, which narrows a real doped crystal's gap, and only the hybrid has part of their exchange. The gap's narrowing by carriers missed our check: for Si in β-Ga₂O₃ and Zn in GaAs, HSE06 gave only about 12% of that inferred from measurements, and the meta-GGAs about 5%. For 11 isovalent dopants in tetrahedral hosts and In₂O₃, HSE06's change of gap, with the lattice free, always had the measured sign, and a median error of 0.02 eV, or 18% (15 to 34% in the meta-GGAs). It missed our check on the differences between one host's dopants. The array's shape matters. For 147 dopants in two shapes of cell, scaled to one concentration, r²SCAN's change of gap differed by a median of 0.012 eV (28% of it), and for one in ten by over 0.04 eV, or more than its own size. The edges are the host's own, at Γ and at M, and each is the mean of any states that the dopant splits, at one k-point of the cell. Its own states, a split-off one or another valley may lie further into the gap. To that is added the undoped host's change of gap, in r²SCAN, under the strain that would free the doped cell."], "members": [{"member": "0.781% of the Si sites (3.8×10²⁰ cm⁻³)", "note": "It takes the site Si 2a, beside 4 C (quasi-cubic). Another site or form lies close, and the other methods might prefer it. In r²SCAN, TASK and LAK its effect on the Fermi level is uncertain.", "r²SCAN": -0.022, "TASK": -0.029, "LAK": -0.029}, {"member": "1.56% of the Si sites (7.6×10²⁰ cm⁻³)", "note": "It takes the site Si 2a, beside 4 C (quasi-cubic). Another site or form lies close, and the other methods might prefer it.", "HSE06": -0.045, "r²SCAN": -0.032, "TASK": -0.045, "LAK": -0.045}, {"member": "2.08% of the Si sites (1.0×10²¹ cm⁻³)", "note": "It takes the site Si 2a, beside 4 C (quasi-cubic). Another site or form lies close, and the other methods might prefer it.", "HSE06": -0.042, "r²SCAN": -0.025, "TASK": -0.043, "LAK": -0.041}, {"member": "2.78% of the Si sites (1.3×10²¹ cm⁻³)", "note": "It takes the site Si 2a, beside 4 C (quasi-cubic). Another site or form lies close, and the other methods might prefer it.", "HSE06": -0.051, "r²SCAN": -0.033, "TASK": -0.056, "LAK": -0.054}, {"member": "6.25% of the Si sites (3.0×10²¹ cm⁻³)", "note": "It takes the site Si 2a, beside 4 C (quasi-cubic). Another site or form lies close, and the other methods might prefer it. In HSE06, r²SCAN, TASK and LAK its effect on the Fermi level is uncertain.", "HSE06": -0.116, "r²SCAN": -0.058, "TASK": -0.101, "LAK": -0.1}], "agreement": {"margin": 0.01, "all methods": {"on_each_member's_sign": {"agree": 5, "disagree": 0}, "on_each_pair's_order": {"agree": 5, "disagree": 0, "too_close_to_tell": 5}}, "TASK against r²SCAN": {"on_each_member's_sign": {"agree": 5, "disagree": 0}, "on_each_pair's_order": {"agree": 5, "disagree": 0, "too_close_to_tell": 5}, "mean_difference": -0.0208, "mean_absolute_difference_as_percent_of_the_mean_size": 61.2, "mean_absolute_difference_in_changes_between_members_as_percent_of_their_mean_size": 102.5}, "LAK against r²SCAN": {"on_each_member's_sign": {"agree": 5, "disagree": 0}, "on_each_pair's_order": {"agree": 5, "disagree": 0, "too_close_to_tell": 5}, "mean_difference": -0.0198, "mean_absolute_difference_as_percent_of_the_mean_size": 58.2, "mean_absolute_difference_in_changes_between_members_as_percent_of_their_mean_size": 97.5}, "HSE06 against r²SCAN": {"on_each_member's_sign": {"agree": 4, "disagree": 0}, "on_each_pair's_order": {"agree": 3, "disagree": 0, "too_close_to_tell": 3}, "mean_difference": -0.0265, "mean_absolute_difference_as_percent_of_the_mean_size": 71.6, "mean_absolute_difference_in_changes_between_members_as_percent_of_their_mean_size": 136.0}}}, {"quantity": "the Fermi level's depth into the conduction band, in eV", "methods_and_checks": ["Plane-wave PAW calculations in VASP 6.6.1 (our patched build) of ordered supercells with the undoped lattice, on r²SCAN's structures (with rVV10 in a layered host), with no spin–orbit coupling. Our own script unfolds their bands onto the host's. The rise of the absorption edge, or of the Fermi level over the valence edge, missed our check: for 10 donors in oxides and GaN, HSE06's was always above the measured one, by a median of 0.24 eV, or 82%, and the meta-GGAs' by 0.23 to 0.29 eV. It had the right order in 39 of the 41 pairs of one lab's samples that differ by over 0.05 eV. Between two shapes of cell, for 120 donors and acceptors in r²SCAN, the dopant's effect on the Fermi level differed by a median of 0.006 eV (2% of its depth), and for one in ten by over 0.04 eV (9%). Its effect on the mass differed by under 4% of the mass for nine in ten."], "members": [{"member": "0.781% of the Si sites (3.8×10²⁰ cm⁻³)", "note": "It takes the site Si 2a, beside 4 C (quasi-cubic). Another site or form lies close, and the other methods might prefer it. In r²SCAN, TASK and LAK its effect on the Fermi level is uncertain.", "TASK": 0.24, "LAK": 0.196}, {"member": "1.56% of the Si sites (7.6×10²⁰ cm⁻³)", "note": "It takes the site Si 2a, beside 4 C (quasi-cubic). Another site or form lies close, and the other methods might prefer it.", "HSE06": 0.275, "TASK": 0.313, "LAK": 0.268}, {"member": "2.08% of the Si sites (1.0×10²¹ cm⁻³)", "note": "It takes the site Si 2a, beside 4 C (quasi-cubic). Another site or form lies close, and the other methods might prefer it.", "HSE06": 0.316, "TASK": 0.355, "LAK": 0.308}, {"member": "2.78% of the Si sites (1.3×10²¹ cm⁻³)", "note": "It takes the site Si 2a, beside 4 C (quasi-cubic). Another site or form lies close, and the other methods might prefer it.", "HSE06": 0.349, "TASK": 0.393, "LAK": 0.344}, {"member": "6.25% of the Si sites (3.0×10²¹ cm⁻³)", "note": "It takes the site Si 2a, beside 4 C (quasi-cubic). Another site or form lies close, and the other methods might prefer it. In HSE06, r²SCAN, TASK and LAK its effect on the Fermi level is uncertain.", "HSE06": 0.418, "TASK": 0.435, "LAK": 0.394}]}, {"quantity": "the electrons' optical mass, in free electron masses", "methods_and_checks": ["Plane-wave PAW calculations in VASP 6.6.1 (our patched build) of ordered supercells with the undoped lattice, on r²SCAN's structures (with rVV10 in a layered host), with no spin–orbit coupling. Our own script unfolds their bands onto the host's. The masses missed our check against measured plasma energies: for 10 pairs of host and dopant, HSE06's median error was 32%, and the meta-GGAs' 19 to 34%. In HSE06, Mo in In₂O₃ got no mass, and counts as a miss. P in Ge was within 1%, Sn in In₂O₃ about 10% too light, C in GaAs 45% too heavy, and Nb in SrTiO₃ 65% too light. Two labs' masses for Al in ZnO themselves differ by a factor of 1.8. Between two shapes of cell, for 120 donors and acceptors in r²SCAN, the dopant's effect on the Fermi level differed by a median of 0.006 eV (2% of its depth), and for one in ten by over 0.04 eV (9%). Its effect on the mass differed by under 4% of the mass for nine in ten."], "members": [{"member": "0.781% of the Si sites (3.8×10²⁰ cm⁻³)", "note": "It takes the site Si 2a, beside 4 C (quasi-cubic). Another site or form lies close, and the other methods might prefer it. In r²SCAN, TASK and LAK its effect on the Fermi level is uncertain.", "r²SCAN": 0.433, "TASK": 0.402, "LAK": 0.448}, {"member": "1.56% of the Si sites (7.6×10²⁰ cm⁻³)", "note": "It takes the site Si 2a, beside 4 C (quasi-cubic). Another site or form lies close, and the other methods might prefer it.", "HSE06": 0.432, "r²SCAN": 0.455, "TASK": 0.44, "LAK": 0.46}, {"member": "2.08% of the Si sites (1.0×10²¹ cm⁻³)", "note": "It takes the site Si 2a, beside 4 C (quasi-cubic). Another site or form lies close, and the other methods might prefer it.", "HSE06": 0.428, "r²SCAN": 0.451, "TASK": 0.449, "LAK": 0.465}, {"member": "2.78% of the Si sites (1.3×10²¹ cm⁻³)", "note": "It takes the site Si 2a, beside 4 C (quasi-cubic). Another site or form lies close, and the other methods might prefer it.", "HSE06": 0.444, "r²SCAN": 0.457, "TASK": 0.451, "LAK": 0.469}, {"member": "6.25% of the Si sites (3.0×10²¹ cm⁻³)", "note": "It takes the site Si 2a, beside 4 C (quasi-cubic). Another site or form lies close, and the other methods might prefer it. In HSE06, r²SCAN, TASK and LAK its effect on the Fermi level is uncertain.", "HSE06": 0.493, "r²SCAN": 0.521, "TASK": 0.495, "LAK": 0.532}], "agreement": {"margin": 0.04, "all methods": {"on_each_member's_sign": {"agree": 5, "disagree": 0}, "on_each_pair's_order": {"agree": 4, "disagree": 0, "too_close_to_tell": 6}}, "TASK against r²SCAN": {"on_each_member's_sign": {"agree": 5, "disagree": 0}, "on_each_pair's_order": {"agree": 4, "disagree": 0, "too_close_to_tell": 6}, "mean_difference": -0.016, "mean_absolute_difference_as_percent_of_the_mean_size": 3.5, "mean_absolute_difference_in_changes_between_members_as_percent_of_their_mean_size": null}, "LAK against r²SCAN": {"on_each_member's_sign": {"agree": 5, "disagree": 0}, "on_each_pair's_order": {"agree": 4, "disagree": 0, "too_close_to_tell": 6}, "mean_difference": 0.0114, "mean_absolute_difference_as_percent_of_the_mean_size": 2.5, "mean_absolute_difference_in_changes_between_members_as_percent_of_their_mean_size": null}, "HSE06 against r²SCAN": {"on_each_member's_sign": {"agree": 4, "disagree": 0}, "on_each_pair's_order": {"agree": 3, "disagree": 0, "too_close_to_tell": 3}, "mean_difference": -0.0218, "mean_absolute_difference_as_percent_of_the_mean_size": 4.6, "mean_absolute_difference_in_changes_between_members_as_percent_of_their_mean_size": null}}}, {"quantity": "the electrons' optical mass over that of the undoped host's rigid bands with as many, less one, in %", "methods_and_checks": ["Plane-wave PAW calculations in VASP 6.6.1 (our patched build) of ordered supercells with the undoped lattice, on r²SCAN's structures (with rVV10 in a layered host), with no spin–orbit coupling. Our own script unfolds their bands onto the host's. Between two shapes of cell, for 120 donors and acceptors in r²SCAN, the dopant's effect on the Fermi level differed by a median of 0.006 eV (2% of its depth), and for one in ten by over 0.04 eV (9%). Its effect on the mass differed by under 4% of the mass for nine in ten."], "members": [{"member": "0.781% of the Si sites (3.8×10²⁰ cm⁻³)", "note": "It takes the site Si 2a, beside 4 C (quasi-cubic). Another site or form lies close, and the other methods might prefer it. In r²SCAN, TASK and LAK its effect on the Fermi level is uncertain.", "r²SCAN": 7.0, "TASK": 3.0, "LAK": 6.0}, {"member": "1.56% of the Si sites (7.6×10²⁰ cm⁻³)", "note": "It takes the site Si 2a, beside 4 C (quasi-cubic). Another site or form lies close, and the other methods might prefer it.", "HSE06": 5.0, "r²SCAN": 9.0, "TASK": 8.0, "LAK": 6.0}, {"member": "2.08% of the Si sites (1.0×10²¹ cm⁻³)", "note": "It takes the site Si 2a, beside 4 C (quasi-cubic). Another site or form lies close, and the other methods might prefer it.", "HSE06": 2.0, "r²SCAN": 5.0, "TASK": 8.0, "LAK": 5.0}, {"member": "2.78% of the Si sites (1.3×10²¹ cm⁻³)", "note": "It takes the site Si 2a, beside 4 C (quasi-cubic). Another site or form lies close, and the other methods might prefer it.", "HSE06": 3.0, "r²SCAN": 3.0, "TASK": 6.0, "LAK": 3.0}, {"member": "6.25% of the Si sites (3.0×10²¹ cm⁻³)", "note": "It takes the site Si 2a, beside 4 C (quasi-cubic). Another site or form lies close, and the other methods might prefer it. In HSE06, r²SCAN, TASK and LAK its effect on the Fermi level is uncertain.", "HSE06": -1.0, "r²SCAN": 2.0, "TASK": 1.0, "LAK": 2.0}], "agreement": {"margin": 8.0, "all methods": {"on_each_member's_sign": {"agree": 0, "disagree": 0, "too_close_to_tell": 5}, "on_each_pair's_order": {"agree": 0, "disagree": 0, "too_close_to_tell": 10}}, "TASK against r²SCAN": {"on_each_member's_sign": {"agree": 0, "disagree": 0, "too_close_to_tell": 5}, "on_each_pair's_order": {"agree": 0, "disagree": 0, "too_close_to_tell": 10}, "mean_difference": 0.0, "mean_absolute_difference_as_percent_of_the_mean_size": null, "mean_absolute_difference_in_changes_between_members_as_percent_of_their_mean_size": null}, "LAK against r²SCAN": {"on_each_member's_sign": {"agree": 0, "disagree": 0, "too_close_to_tell": 5}, "on_each_pair's_order": {"agree": 0, "disagree": 0, "too_close_to_tell": 10}, "mean_difference": -0.8, "mean_absolute_difference_as_percent_of_the_mean_size": null, "mean_absolute_difference_in_changes_between_members_as_percent_of_their_mean_size": null}, "HSE06 against r²SCAN": {"on_each_member's_sign": {"agree": 0, "disagree": 0, "too_close_to_tell": 4}, "on_each_pair's_order": {"agree": 0, "disagree": 0, "too_close_to_tell": 6}, "mean_difference": -2.5, "mean_absolute_difference_as_percent_of_the_mean_size": null, "mean_absolute_difference_in_changes_between_members_as_percent_of_their_mean_size": null}}}, {"quantity": "the lattice's mean linear strain over the dopants' density, in Å³", "methods_and_checks": ["r²SCAN in VASP 6.6.1 (our patched build): the stress of an ordered supercell, relaxed at the undoped lattice, over the host's stiffness. Against measured lattices, for 17 dopants in Si, Ge, diamond, GaAs, GaSb and two oxides, the median error in the strain over the dopants' density was 0.25 Å³, or 9%, with every sign right, which passed our check. In those oxides, Nb's in SrTiO₃ was 1% too large, and Sn's in In₂O₃ 37% too small. It has no layered host."], "members": [{"member": "0.781% of the Si sites (3.8×10²⁰ cm⁻³)", "note": "It takes the site Si 2a, beside 4 C (quasi-cubic). Another site or form lies close, and the other methods might prefer it. In r²SCAN, TASK and LAK its effect on the Fermi level is uncertain.", "r²SCAN": 0.92}, {"member": "1.56% of the Si sites (7.6×10²⁰ cm⁻³)", "note": "It takes the site Si 2a, beside 4 C (quasi-cubic). Another site or form lies close, and the other methods might prefer it.", "r²SCAN": 0.96}, {"member": "2.08% of the Si sites (1.0×10²¹ cm⁻³)", "note": "It takes the site Si 2a, beside 4 C (quasi-cubic). Another site or form lies close, and the other methods might prefer it.", "r²SCAN": 0.96}, {"member": "2.78% of the Si sites (1.3×10²¹ cm⁻³)", "note": "It takes the site Si 2a, beside 4 C (quasi-cubic). Another site or form lies close, and the other methods might prefer it.", "r²SCAN": 0.97}, {"member": "6.25% of the Si sites (3.0×10²¹ cm⁻³)", "note": "It takes the site Si 2a, beside 4 C (quasi-cubic). Another site or form lies close, and the other methods might prefer it. In HSE06, r²SCAN, TASK and LAK its effect on the Fermi level is uncertain.", "r²SCAN": 1.07}]}]}